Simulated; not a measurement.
{"property": "segregation of a dopant, solute or vacancy to a planar fault", "host": "Rh", "host_structure": "fcc", "fault": "intrinsic stacking fault on (1 1 1)", "guest": "Os on a site of Rh", "series": ["Guests on sites of Rh at the intrinsic stacking fault on (1 1 1) in fcc Rh"], "definition": "A segregation energy is that of the cell with the guest at a site, less that with it at the reference, 12.1 Å from the fault's middle. A negative one means that the fault binds the guest.", "method": "r²SCAN, with plane waves and PAW, in a fixed periodic cell of 132 sites, in which the faults lie 24 Å apart and the guest 9.3 Å from its images. The learned potential PET-MAD, which knows no charge, relaxed 15 starts, with the guest or its neighbours pushed off each site. r²SCAN relaxed every atom, from each ideal site, keeping each start's symmetry. The plane waves faded out smoothly about a cutoff of 540 eV, with Gaussian smearing of 0.2 eV, and energies are taken to zero width. It was relaxed on 4×4×1 k-points, and its energy is on 7×7×2. The DFT code's search for lower electronic states ran on each final structure, on the coarser mesh, and included magnetic ones. PBEsol and RPBE repeated the main sites as single points on r²SCAN's structures, at 360 and 360 eV. The structures were scaled by 0.995 for PBEsol and 1.014 for RPBE, which brings the pure host to that functional's own volume. There is no spin–orbit coupling, and no vibration or temperature. Neighbours are listed out to 3.28 Å, or to 1.22 times the nearest one's distance if that is more.", "known_errors": "No segregation energy has been checked directly. The changes that they imply in an intrinsic fault's energy missed their check against four measured alloys of Cu and Ag, with 5 to 10% of solute: all fell, as measured, but the median error was 75% (8 mJ/m²), and the three of Cu fell too far. Wider or longer cells, or denser k-meshes, moved the energies of ten substitutional solutes in nonmagnetic elemental metals by 0.005 eV (5%) on average, and at most by 0.02. Larger cells weren't tried in compounds. A search with three times the starts and no symmetry changed one of 13 cases drawn at random, none of them an interstitial, by over 0.01 eV. That was Ni in TiN, by 0.06, which can leave its site in several directions. A metal's expansion is an estimate, corrected by the finer mesh's stress and a guessed stiffness, and can differ by 0.05 Å from its relaxed structure's.", "segregation_energy_on_the_site_nearest_the_fault's_middle_eV": {"r2SCAN": -0.067, "PBEsol": -0.059, "RPBE": -0.054}, "agreement": "The methods agree on the sign. They span 0.013, or 22% of their mean size.", "sites": [{"height_ang": -1.11, "segregation_energy_eV": {"r2SCAN": -0.067, "PBEsol": -0.059, "RPBE": -0.054}, "r2SCAN": {"without_the_guest": {"stacking": "hexagonal", "neighbours_ang": "9 Rh at 2.687, 3 Rh at 2.702", "bader_charge_e": -0.01}, "neighbours_ang": "6 Rh at 2.665, 6 Rh at 2.674", "move_off_the_site_ang": 0.01, "bader_charge_e": 0.17, "segregation_on_the_coarser_mesh_eV": -0.096}}, {"height_ang": -3.3, "segregation_energy_eV": {"r2SCAN": -0.05, "PBEsol": -0.045, "RPBE": -0.043}, "r2SCAN": {"without_the_guest": {"stacking": "cubic", "neighbours_ang": "6 Rh at 2.684, 6 Rh at 2.688", "bader_charge_e": 0.01}, "neighbours_ang": "3 Rh at 2.659, 6 Rh at 2.667, 3 Rh at 2.678", "move_off_the_site_ang": 0.02, "bader_charge_e": 0.19, "segregation_on_the_coarser_mesh_eV": -0.055}}, {"height_ang": -5.49, "segregation_energy_eV": {"r2SCAN": 0.002}, "r2SCAN": {"without_the_guest": {"stacking": "cubic", "neighbours_ang": "3 Rh at 2.683, 9 Rh at 2.688", "bader_charge_e": 0.0}, "neighbours_ang": "3 Rh at 2.664, 9 Rh at 2.669", "move_off_the_site_ang": 0.0, "bader_charge_e": 0.18, "segregation_on_the_coarser_mesh_eV": 0.016}}, {"height_ang": -9.88, "segregation_energy_eV": {"r2SCAN": 0.002}, "r2SCAN": {"without_the_guest": {"stacking": "cubic", "neighbours_ang": "12 Rh at 2.688", "bader_charge_e": 0.0}, "neighbours_ang": "12 Rh at 2.668", "move_off_the_site_ang": 0.0, "bader_charge_e": 0.18, "segregation_on_the_coarser_mesh_eV": 0.007}}, {"height_ang": 12.07, "role": "the reference", "stands_at_eV": 0.0, "r2SCAN": {"without_the_guest": {"stacking": "cubic", "neighbours_ang": "12 Rh at 2.688", "bader_charge_e": 0.0}, "neighbours_ang": "12 Rh at 2.668", "move_off_the_site_ang": 0.0, "bader_charge_e": 0.18}}], "change_in_the_fault's_energy_for_each_percent_of_those_sites_mJ_per_m2": {"about": "It's an estimate for dilute guests spread at random, with no segregation. One part sums the energies on the 6 atomic planes of Rh nearest the fault, and is uncertain by about 0.8, from the reference alone. The other is from the fault's own stress, as each per cent changes the lattice by +0.005%, taken as alike along all axes.", "r2SCAN": -6.0, "its_parts": {"from_the_sites": -5.9, "from_the_lattice": -0.1}}, "relaxation_volume_at_the_reference_from_the_cell's_pressure_r2SCAN_ang3": 0.2, "clean_fault_r2SCAN": {"energy_mJ_per_m2": 248, "expansion_along_the_normal_ang": 0.0, "volume_for_each_site_ang3": 13.73}, "perfect_crystal_r2SCAN": {"space_group": "Fm-3m (225)", "unstrained_cell_to_which_the_indices_refer": {"a_ang": 3.801, "b_ang": 3.801, "c_ang": 3.801, "alpha": 90.0, "beta": 90.0, "gamma": 90.0}, "bulk_modulus_at_fixed_shape_and_sites_GPa": 281}, "structures_r2SCAN": {"about": "The atoms are those nearest the guest, in Å from it, with z along the fault's normal.", "cell_ang": [[8.063, -4.655, 0.0], [0.0, 9.311, 0.0], [0.0, 0.0, 24.144]], "at_a_height_of_-1.11_ang": ["Os 0.000 0.000 0.000", "Rh 1.330 0.768 -2.175", "Rh 0.000 -1.536 -2.175", "Rh -1.330 0.768 -2.175", "Rh 1.342 0.775 2.171", "Rh 0.000 -1.549 2.171", "Rh -1.342 0.775 2.171", "Rh 1.334 2.317 -0.013", "Rh 2.674 -0.003 -0.013", "Rh -1.340 -2.314 -0.013", "Rh 1.340 -2.314 -0.013", "Rh -2.674 -0.003 -0.013", "Rh -1.334 2.317 -0.013", "Rh -2.697 -1.557 2.204", "Rh 2.697 -1.557 2.204", "Rh 0.000 3.115 2.204", "Rh -2.699 -1.558 -2.207", "Rh 2.699 -1.558 -2.207", "Rh 0.000 3.116 -2.207", "Rh 0.000 0.000 4.389", "Rh 4.029 2.326 -0.014", "Rh 0.000 -4.652 -0.014", "Rh -4.029 2.326 -0.014", "Rh -1.343 -0.776 -4.388", "Rh 0.000 1.551 -4.388", "Rh 1.343 -0.776 -4.388", "Rh 2.686 3.104 2.195", "Rh 4.031 0.775 2.195", "Rh -1.345 -3.878 2.195", "Rh 1.345 -3.878 2.195"], "at_the_reference": ["Os 0.000 0.000 0.000", "Rh 1.334 0.770 -2.178", "Rh -1.334 -0.770 2.178", "Rh 1.334 -0.770 2.178", "Rh 0.000 -1.541 -2.178", "Rh 0.000 1.541 2.178", "Rh -1.334 0.770 -2.178", "Rh 1.334 2.311 0.000", "Rh 2.669 0.000 0.000", "Rh -1.334 -2.311 0.000", "Rh 1.334 -2.311 0.000", "Rh -2.669 0.000 0.000", "Rh -1.334 2.311 0.000", "Rh 2.697 1.557 2.199", "Rh -2.697 -1.557 -2.199", "Rh 0.000 -3.114 2.199", "Rh 2.697 -1.557 -2.199", "Rh -2.697 1.557 2.199", "Rh 0.000 3.114 -2.199", "Rh 1.343 0.775 4.385", "Rh -1.343 -0.775 -4.385", "Rh 0.000 -1.550 4.385", "Rh 1.343 -0.775 -4.385", "Rh -1.343 0.775 4.385", "Rh 0.000 1.550 -4.385", "Rh -4.031 -0.776 2.193", "Rh 2.687 3.103 -2.193", "Rh -2.687 -3.103 2.193", "Rh 4.031 0.776 -2.193", "Rh -1.343 -3.878 -2.193"]}, "run_times": ["r²SCAN relaxation of the perfect crystal, in the DFT code (1 atoms): 13 s on 8 vCPUs (AMD EPYC).", "r²SCAN relaxation of a fault, with single points of it and of the perfect crystal, in the DFT code (11 atoms): 267 s on 16 vCPUs (AMD EPYC).", "a search of a guest's sites and forms on the learned potential PET-MAD (132 atoms): 67 s on 16 vCPUs (AMD EPYC).", "r²SCAN runs of the wide cell without a guest, in the DFT code, 2 runs (132 atoms): 91 to 260 s each on 16 vCPUs (AMD EPYC, Intel Xeon).", "r²SCAN relaxation and single point of a guest at one site, in the DFT code, 5 runs (132 atoms): 1,396 to 3,432 s each on 16 vCPUs (AMD EPYC, Intel Xeon).", "PBEsol search for the perfect crystal's volume, in the DFT code (1 atoms): 7 s on 8 vCPUs (AMD EPYC).", "PBEsol single points on r²SCAN's structures, in the DFT code, 3 runs (132 atoms): 425 to 866 s each on 16 vCPUs (AMD EPYC).", "RPBE search for the perfect crystal's volume, in the DFT code (1 atoms): 8 s on 8 vCPUs (AMD EPYC).", "RPBE single points on r²SCAN's structures, in the DFT code, 3 runs (132 atoms): 489 to 835 s each on 16 vCPUs (AMD EPYC)."]}